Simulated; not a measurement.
{"formula": "EuS", "space_group": "Fm-3m", "property": "sound speeds, the Debye temperature, and rough estimates of the thermal conductivity", "method": {"name": "Christoffel's equation for sound, starting from the crystal as relaxed in BEEF-vdW", "program": "VASP 6.6.1", "run_in": "BEEF-vdW", "by_quantity": ["Debye temperature, longitudinal speed of sound, transverse speed of sound: BEEF-vdW, from the elastic constants"], "in_general": "The elastic constants, from strained cells in the ground state's own method, give the speeds and the Debye temperature. Cahill's model gives the conductivity of a glass, and Slack's formula a rough one for the crystal, with no scattering calculated and the anharmonicity guessed from Poisson's ratio. In our test on 51 measured crystals, with r²SCAN's elastic constants, Slack's was typically off by a factor of 2.6, either way. The ground state's own program gives the stresses. Our own scripts fit the elastic constants to them, and apply the published formulas.", "caveats": ["The ground state's runs didn't search the filling of the open d or f shell, so a state of lower energy, perhaps with a gap, may have been missed."]}, "values": {"longitudinal_sound_speed_of_a_polycrystal_in_km/s": 4.03, "shear_sound_speed_of_a_polycrystal_in_km/s": 2.49, "Debye_mean_of_the_sound_speeds_in_km/s": 2.71, "highest_sound_speed_in_any_direction_in_km/s": 4.52, "lowest_sound_speed_in_any_direction_in_km/s": 2.17, "acoustic_impedance_of_a_polycrystal_in_MRayl": 23.4, "Debye_temperature_from_the_elastic_constants_in_K": 272, "least_lattice_thermal_conductivity_at_300_K_by_Cahill's_model_in_W/(m_K)": 0.54, "lattice_thermal_conductivity_at_300_K_by_Slack's_formula_in_W/(m_K)": null}, "structure": {"cell": {"a": 5.947}, "sites": [["Eu", "4a", 0, 0, 0], ["S", "4b", 0.5, 0.5, 0.5]], "relaxed_in": "BEEF-vdW", "starting_structure": "a measured one from the Crystallography Open Database"}, "notes_on_the_results": {"notes": ["Sound, from the elastic constants by VASP's BEEF-vdW: in a polycrystal 4.03 km/s lengthwise and 2.49 in shear, from a bulk modulus of 46.2 GPa, a shear modulus of 36.1 GPa and a density of 5.81 g/cm³. Its acoustic impedance is 23.4 MRayl.", "The three waves' speeds in km/s are 4.52, 2.17 and 2.17 along a. Over all directions they range from 2.17 to 4.52.", "Debye temperature: 272 K, from a mean speed of 2.71 km/s, which is over the single crystal's directions and weights the slowest waves most.", "Cahill's model gives 0.54 W/(m K) at 300 K for the conductivity that its lattice would have as a glass, which is roughly the least that it could have.", "In BEEF-vdW it is a metal, whose electrons carry and scatter heat, so Slack's estimate is left out."]}, "run_times": {"this_calculation": ["The learned potential PET-OMat, finite-difference Hessian to precondition DFT's relaxation, 3 runs (2 atoms): 1 s each on 4 vCPUs (AMD EPYC), summing to 3 s.", "VASP, BEEF-vdW relaxation in a fixed cell for the elastic constants, 3 runs (2 atoms, 20×20×20 k-mesh, spin-polarised, 1 step): 2.8 to 5.3 min each on 16 vCPUs, summing to 13 min.", "Together these used 3.5 vCPU-hours."]}}